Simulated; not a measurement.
{"formula": "CsNpPuO6", "space_group": "C2/m", "property": "magnetic ground state among collinear orders", "method": {"name": "r²SCAN", "program": "dft", "known_error": "On compounds of Ce, Yb and the actinides in our tests, it told rightly whether a magnet has a net moment or is an antiferromagnet in 29 of 41, and gave moments to 30 of 43 that have no magnetic order."}, "notes": ["The moments are spins alone, and a site's is that within a sphere whose radius is about 0.4 of its atom's shortest bond.", "A label such as Np1 counts that element's sites, in the structure's order.", "A partly filled 5f shell has several states in r²SCAN, and a calculation can end in one that is up to 0.1 eV per atom above the lowest, with another gap and another ranking of the magnetic orders. An order of the 5f electrons can distort a crystal far more here than it really does: in our tests it strained a cubic one by 3.5%.", "The moments on neptunium and plutonium are the spins alone, without the orbital moment, which opposes the spin and is usually as large or larger. The real moments on neptunium and plutonium, and their order, may be quite different, or they may vanish.", "r²SCAN puts the filled 5f levels of neptunium and plutonium too high and the empty ones too low, so the real gap may be much wider than r²SCAN's, as it was by 1.5 to 2 eV in our tests of three dioxides."], "caution": "Some of these results are doubtful; see the notes after them.", "values": {"magnetic_order": "ferrimagnetic", "kind_of_order_is_decided_in_this_method": false, "net_moment_μB_per_formula_unit": 3.0, "magnetisation_T": 0.2, "site_moments_μB": {"Np1": 1.01, "Np2": -0.94, "Pu": 2.73, "O2": -0.11, "O1": -0.04, "O4": -0.08}}, "structure": {"cell": {"a": 13.61, "b": 7.783, "c": 7.929, "beta": 125.38}, "sites": [["Cs", "4i", 0.3775, 0, 0.6382], ["Np", "2a", 0, 0, 0], ["Np", "2c", 0, 0, 0.5], ["Pu", "4e", 0.25, 0.25, 0], ["O", "4i", 0.0631, 0, 0.2941], ["O", "4i", 0.3188, 0, 0.0687], ["O", "8j", 0.1201, 0.1812, 0.6692], ["O", "8j", 0.1255, 0.1934, 0.0638]], "relaxed_in": "r²SCAN", "starting_structure": "a calculated one from the Alexandria database"}, "ground_state": {"method": "r²SCAN", "program": "dft", "energy_above_hull_meV_per_atom": 39}, "notes_on_the_results": {"notes": ["By their coarse meshes of k-points, the list's energies can be several meV off.", "The crystal's relaxation began in space group Imma with 18 atoms in the primitive cell, and didn't keep that symmetry.", "The magnetic order is undecided, since the runs disagree on how the lowest states rank. The values are for one of them. Spins are parallel out to 3.89 Å, and opposed in all of the Np2–Pu pairs at 3.93 Å and in all of the Np1–Np2 pairs at 3.96 Å. The pairs that O bridges at over 140° are Np–O–Np at 3.96 Å (141°), all opposed.", "This is the lowest state found from 12 collinear starts. The list's distances and energies, per Np or Pu atom, are from rougher runs with fewer k-points, on the structure relaxed from parallel spins. With the two compared states relaxed and with the full k-points, the lowest of them no longer lies lower. The list leaves out further states, from +0.4 up.", "Its bands and formation energy have no values with spin–orbit coupling, since the further runs for that didn't find the crystal's gap again, even without the coupling.", "The sizes of their spin moments in μB with the coupling, and in brackets without it, are: Np 0.90 (0.92), Pu 2.54 (2.78), net 2.85 (3.00) per formula unit."]}}